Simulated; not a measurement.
{"step": "SiIN(CH3)2* → SiN(CH3)2* + I*", "face": "tetragonal WSi₂(112)", "about": "Part of a network of reactions for the thermal atomic layer deposition of WSi2 on itself. The slab was cut from the crystal at rev-vdW-DF2's lattice (a = 3.226, c = 7.858 Å), and is 8.4 Å thick, with its lowest 57% of atoms held and Si outermost. In rev-vdW-DF2 it had the lowest surface energy of 19 endings of 9 low-index faces that aren't polar, each in its smallest cell, at chemical potentials midway between those of the film's equilibria with its two neighbouring solids. In rev-vdW-DF2's tests of this slab with Cl, CO and an adatom, a finer k-mesh than the energies' moved an energy of adsorption by up to 0.005 eV (0.3%), a wider cell (where the site was the same) by 0.04 eV (2.4%), and more held layers by 0.09 eV (5.5%), where the percentages are of those energies' mean size. Its outer atoms shift off their symmetric places, in patterns that lie within 0.02 eV a cell of one another. The film is taken to be this form of the crystal, though it may grow in another, or be amorphous.", "method": "Plane-wave PAW DFT in our DFT code. rev-vdW-DF2 made the structures and vibrations, from starts that learned potentials proposed, and r²SCAN+rVV10, optB88-vdW and RPBE are single points on those structures. optB88-vdW is close kin to rev-vdW-DF2, so their agreement shows little, and RPBE has no dispersion, so it binds large fragments too weakly. A star marks what is adsorbed. Each fragment is alone in its cell on a clean face, where a film that grows is crowded and rough. Energies are electronic, with no zero-point energy unless they say so. The slab is W24Si60, with its lowest 48 atoms held, in a cell of 1.24 nm² by 25 Å, with a dipole correction. Its k-mesh is 2×2 shifted for structures and 3×3 for energies, which are extrapolated from a Gaussian smearing of 0.2 eV. Each energy had a search for lower electronic states. rev-vdW-DF2's also tested for a magnet, and the other methods have spin only where it found one. Wavenumbers are with the slab held still, so by the reduced mass the stretch of a bond to one of its atoms is too low, by up to about half where that atom is much the lighter. Reactants and products are each at their lowest found, and apart, from runs that aren't among those timed here. Atoms count as bonded within 1.22 times the sum of their covalent radii plus 0.1 Å, and hollows of different stacking aren't told apart.", "search": "The learned potential PET-MAD began 18 scans and 40 guesses with the bonds half made, and refined the lowest, which it also tried at 24 other places. Another learned potential climbed from 32 copies of the lowest tops. DFT tried 2 of the lowest paths, and a lower one may exist. Moves between sites and conformers are taken to be faster than the step. One calculator jumped between all these structures, which is the likely cause of any warning on its trajectory's energy.", "known_errors": ["Against 15 barriers of small molecules on Ru, Rh, Ir and NiAl, derived from measurements (three are those of functionals that match molecular beams, one of them RPBE), the mean absolute error was 0.41 eV (46% of the mean size) in rev-vdW-DF2, 0.50 (55%) in r²SCAN+rVV10, 0.35 (39%) in optB88-vdW and 0.16 (18%) in RPBE. On average rev-vdW-DF2 put the 7 from the gas 0.56 eV (77%) too low, the 5 splittings on the surface 0.29 eV (31%) too low and the 3 recombinations 0.28 eV (22%) too high. In rev-vdW-DF2, 29 differences between them of over 0.2 eV (0.87 on average) were 58% off, and 86% had the right sign. So rev-vdW-DF2 missed our pass mark (0.2 eV and 25%, with differences under 50% off and 85% right in sign). RPBE met it. Trends between faces are barely tested. No measured case had a halogen, a precursor or a large ligand, or was on Mo or a silicide.", "A random 162 steps were searched again on PET-MAD alone, about three times as hard and from another seed. In rev-vdW-DF2 its top was over 0.1 eV lower (about 14% of a typical barrier) in 24, and that much higher in 11. Only 10 of the lower ones were converged saddles that lead to the products, and those were at most 0.5 eV lower.", "As a test of the program alone, VASP made r²SCAN+rVV10 single points on the same structures for 1099 steps of smaller fragments without spin. Its barriers differed from our DFT code's by a mean 0.004 eV (0.6% of their mean size), and by at most 0.03."], "outcome": "The top is a saddle that was converged on DFT's forces, with a negative curvature along its mode. DFT relaxations from its two sides gave the structures before and after it. Those could stop at 0.05 eV/Å, so either may be a shelf and no true minimum.", "top_above_the_reactants_eV": {"rev-vdW-DF2": 0.09, "r²SCAN+rVV10": 0.11, "optB88-vdW": 0.11, "RPBE": 0.06, "range": "0.05 eV, of values near zero (0.02 eV without RPBE)"}, "reaction_energy_eV": {"rev-vdW-DF2": -0.16, "r²SCAN+rVV10": -0.11, "optB88-vdW": -0.15, "RPBE": -0.28, "range": "0.17 eV, 97% of their mean size (0.05 eV without RPBE)", "signs": "agree"}, "rates": {"about": "By transition-state theory, at kT/h over the highest in free energy of the top and the two sides, with no tunnelling, diffusion or count of equivalent paths. Where two fragments meet, a constant is per site, and is to be multiplied by both coverages. The adsorbate's atoms vibrate harmonically on a rigid slab, with imaginary modes and those under 50 cm⁻¹ raised to that, which understates the entropy of what is loosely bound.", "°C": [200, 300, 400], "forward": {"rev-vdW-DF2_zero_point_change_to_the_top_eV": -0.01, "rev-vdW-DF2_prefactor_over_the_top_at_300_°C_per_s": "1.9e+12", "log10_rate_constant_per_s": {"rev-vdW-DF2": [11.4, 11.6, 11.7], "r²SCAN+rVV10": [11.2, 11.4, 11.5], "optB88-vdW": [11.2, 11.4, 11.5], "RPBE": [11.7, 11.8, 11.9], "range": [0.5, 0.4, 0.4], "range_without_RPBE": [0.2, 0.2, 0.2]}}, "backward": {"rev-vdW-DF2_zero_point_change_to_the_top_eV": 0.02, "rev-vdW-DF2_prefactor_over_the_top_at_300_°C_per_s": "7.2e+11", "log10_rate_constant_per_s": {"rev-vdW-DF2": [9.0, 9.5, 9.8], "r²SCAN+rVV10": [9.3, 9.7, 10.0], "optB88-vdW": [8.8, 9.3, 9.7], "RPBE": [8.1, 8.7, 9.2], "range": [1.2, 1.0, 0.8], "range_without_RPBE": [0.5, 0.4, 0.3]}}}, "in_rev-vdW-DF2": {"apart": {"SiIN(CH3)2*": "N to 1 Si; Si to 2 Si and 1 W", "SiN(CH3)2*": "N to 1 Si; Si to 3 Si and 1 W", "I*": "I to 1 Si"}, "along_the_path": {"before": {"eV_against_the_top_on_the_structures_mesh": -0.1, "parting_Si10–I11_Å": 2.51, "bonded": "N to 1 Si; Si to 2 Si and 1 W"}, "top": {"eV_against_the_top_on_the_structures_mesh": 0.0, "parting_Si10–I11_Å": 2.68, "bonded": "N to 1 Si; Si to 2 Si and 1 W; I to 1 Si"}, "after": {"eV_against_the_top_on_the_structures_mesh": -0.36, "parting_Si10–I11_Å": 3.48, "bonded": "N to 1 Si; Si to 2 Si and 1 W; I to 1 Si"}}, "at_the_top": {"bonds_to_the_slab_Å": {"N5–Si(s)": [1.97], "Si10–Si(s)": [2.3, 2.64], "Si10–W(s)": [2.46], "I11–Si(s)": [3.0]}, "own_bonds_Å": {"C1–N5": 1.49, "N5–C6": 1.49, "N5–Si10": 1.9, "Si10–I11": 2.68}, "bader_charge_e": -0.48, "bader_charges_e": {"C1": 0.28, "N5": -1.51, "C6": 0.28, "Si10": 0.66, "I11": -0.37}, "work_function_eV": {"clean": 4.63, "with_it": 3.91}, "d_band_centre_of_the_bonded_atoms_when_clean_eV": -0.31, "largest_move_of_a_slab_atom_Å": 0.48, "wavenumbers_cm-1": "27i 36 84 90 130 174 209 217 248 273 311 346 389 436 523 878 1004 1074 1103 1141 1204 1383 1409 1418 1426 1438 1443 2928 2931 3002 3004 3014 3028", "structure_Å": "C1 0.00 0.00 2.71; H2 1.07 0.21 2.83; H3 -0.50 -0.01 3.69; H4 -0.12 -0.99 2.24; N5 -0.62 1.05 1.85; C6 -0.58 2.37 2.53; H7 0.46 2.62 2.78; H8 -1.18 2.32 3.45; H9 -0.98 3.14 1.87; Si10 -2.27 0.56 1.06; I11 -3.67 -0.91 2.79; Si(s) 0.11 1.07 0.02; W(s) -1.85 -0.38 -1.18; Si(s) -2.84 2.27 -0.38; Si(s) -3.58 -1.82 -0.07"}}, "run_times": ["a search for a fragment's poses with the learned potential PET-MAD (95 atoms): 558 s on 16 vCPUs (AMD EPYC).", "a search for a step's saddles with the learned potential PET-MAD (95 atoms): 707 s on 16 vCPUs (AMD EPYC).", "rev-vdW-DF2 search for a saddle and its ends in our DFT code, with the learned potential PET-MAD choosing the steps (95 atoms): 893 s on 16 vCPUs (Intel Xeon).", "rev-vdW-DF2 relaxation of a slab in our DFT code (84 atoms): 26 s on 16 vCPUs (AMD EPYC).", "rev-vdW-DF2 single point on a slab in our DFT code, with a search for lower electronic states, 3 runs (84 to 95 atoms): 16 to 317 s each on 16 vCPUs (AMD EPYC, Intel Xeon).", "r²SCAN+rVV10 single point on a slab in our DFT code, with a search for lower electronic states, 2 runs (84 to 95 atoms): 82 to 105 s each on 16 vCPUs (AMD EPYC).", "optB88-vdW single point on a slab in our DFT code, with a search for lower electronic states, 2 runs (84 to 95 atoms): 29 to 62 s each on 16 vCPUs (AMD EPYC, Intel Xeon).", "RPBE single point on a slab in our DFT code, with a search for lower electronic states, 2 runs (84 to 95 atoms): 19 to 66 s each on 16 vCPUs (AMD EPYC, Intel Xeon).", "searches for saddles and their ends with a learned potential, and not DFT (95 atoms): 17 s on one shared H100.", "rev-vdW-DF2 force constants of an adsorbate by finite differences in our DFT code, 2 runs (95 atoms): 388 to 853 s each on 16 vCPUs (AMD EPYC, Intel Xeon)."]}